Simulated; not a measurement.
{"formula": "MgCu4In", "space_group": "F-43m", "property": "surface energy and work function", "of": {"face": "(1 0 0)", "termination": "half a plane of Mg, with 2 Cu at 0.88 Å beneath it as cut"}, "method": {"name": "r²SCAN on a slab", "program": "dft", "known_error": "In our r²SCAN tests, work functions were 0.2 eV too low on average and up to 0.7 (37 faces of 16 crystals), and five elements' mean surface energies within 21% of measurement; compounds' are untested."}, "notes": ["The surface stress is rough: in our test on one face of a metal, it went from 0.8 to 1.9 N/m with the mesh and the thickness.", "The cut leaves half of one plane on each side, and a face that ends in a whole plane can have very different values.", "The cut breaks 24.6 Mg–Cu (2.90 Å), 16.4 Cu–Cu (2.48 Å), 16.4 Cu–In (2.90 Å) and 8.2 Mg–In (3.03 Å) bonds per nm², for the two new faces together.", "The slab is bare and stoichiometric. A learned potential (PET-OMat) chose its cut and starting positions, from which r²SCAN relaxed it. A reconstruction may have been missed, and no other thickness was tried."], "values": {"surface_energy_J_per_m2": 1.31, "work_function_eV": 3.95, "tensile_surface_stress_averaged_over_directions_N_per_m": 0.6, "outer_atoms_move_out_from_slab_middle_A": {"Mg": -0.34}}, "structure": {"cell": {"a": 6.987}, "sites": [["Mg", "4a", 0, 0, 0], ["Cu", "16e", 0.6253, 0.6253, 0.6253], ["In", "4c", 0.25, 0.25, 0.25]], "relaxed_in": "r²SCAN", "starting_structure": "a calculated one from the Materials Project", "slab": {"atoms": 48, "thickness_A": 14.0, "surface_cell": {"a": 6.99, "b": 6.99, "gamma": 90.0}}}, "ground_state": {"method": "r²SCAN", "program": "dft", "energy_above_hull_meV_per_atom": 0, "magnetic_order": "none"}, "notes_on_the_results": {"notes": ["Another cut of this face gives 1.39 J/m², as the mean of its two sides."]}, "run_times": {"this_property": ["The learned potential PET-OMat, first guess at the structure, which DFT may not use (6 atoms): 13 s on 4 vCPUs (AMD EPYC).", "The learned potential PET-OMat, screening and relaxations of candidate slabs, 3 runs (at most 112 atoms): from 41 s (1 face) to 3.0 min (7 faces) on 16 vCPUs, summing to 4.6 min.", "r²SCAN relaxation in a fixed cell, 6 runs (cell with vacuum, 4 steps): from 27 s (24 atoms, 64 k-points) to 75 s (30 atoms, 48 k-points) on 16 vCPUs (AMD EPYC), summing to 5.1 min.", "r²SCAN single point, 7 runs: from 29 s (24 atoms, 121 k-points, cell with vacuum) to 86 s (30 atoms, 88 k-points, cell with vacuum) on 16 vCPUs (AMD EPYC), summing to 6.1 min.", "r²SCAN single point, 3 runs (6 atoms): from 92 s (2,057 k-points) to 3.1 min (2,376 k-points) on 4 vCPUs (AMD EPYC), summing to 6.2 min.", "Together these used 4.6 vCPU-hours.", "These runs were for 6 cuts of its faces together."]}}